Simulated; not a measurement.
{"material": "ScPd on ZnO(0001)", "family": "contacts to zinc oxide and gallium oxide", "design": {"semiconductor": "ZnO", "face": "(0001)", "contact": "ScPd"}, "name": "ScPd on ZnO(0001)", "semiconductor": "ZnO", "semiconductor_face": "(0001)", "contact": "ScPd", "contact_structure": "relaxed from COD 1523179", "contact_space_group": "Pm-3m", "spin": "none, so any magnetic order is left out", "terminating_element": null, "segregated_element": null, "method": "Periodic cells of alternating semiconductor and contact, each with two interfaces and its own orientation of the contact, which takes the strain. The learned potential PET-MAD chose each cell's endings and arrangement. Our DFT code then relaxed all but the semiconductor's middle in r²SCAN (PAW, 480 eV). A barrier joins r²SCAN's Fermi level to the bulk's HSE06 band edges through the electrostatic potential in that middle, with spin–orbit coupling in the valence edge. It is the named face's, and the interface energy is the mean of that face's and the opposite one's. The interface energy is against the bulk semiconductor and the strained contact, whose strain energy is the learned potential's, at the chemical potentials given, which are in the middle of any range that is left free, and against the pure element for any added atoms. That with no reservoir has each cell at the potentials that favour it least, of those that the two crystals allow. A relaxation has settled once its forces are under 0.12 eV/Å and the next step promises under 0.03 eV, or once they are under 0.35 eV/Å and two steps have gained under 0.03 eV.", "check_against_measurements": {"summary": "This method failed its comparison with measurements on such contacts. Against published electron barriers of 28 contacts on ZnO and β-Ga₂O₃, it was 0.57 eV off (root mean square), and 0.28 eV too low on average. The difference between two contacts was 0.75 eV off, which is worse than the 0.25 eV of predicting none, as it makes barriers vary with the metal far more than measured ones do. Compounds and interface energies are unchecked. That comparison came before the search was made to favour stoichiometric faces, and a rerun of most of its cases was still worse than predicting none. The calculated gaps of ZnO and β-Ga₂O₃ are only 2.50 and 4.19 eV, against a measured 3.35 (as quoted in Allen's thesis, University of Canterbury, 2008) and 4.88 (as quoted by Mock et al., Physical Review B 96, 245205, 2017), so hole barriers are probably too low. So these values are this method's, and aren't known to be a real contact's.", "properties": {}}, "notes": ["on this polar face the barrier is rough, as the potential's slope in the semiconductor's middle is followed in a straight line to the face", "every interface is clean and at 0 K; the search lets the outer 3 to 4 Å of each crystal mix, which for a reactive metal can take up most or all of the contact, as that may be only 11 Å thick", "the search is short and can miss the lowest arrangement, and the barriers have no image lowering or band bending", "the k-mesh is shifted to leave out the zone's centre, so states at a band's very edge aren't sampled; a negative barrier means that the Fermi level lies in the band, and its size is rough", "VASP supplied the band edges' small steps from the k-mesh to the true extrema, and the spin–orbit shift", "in choosing the cells, any more or less O than a stoichiometric face has was priced at whichever end of the semiconductor's range of chemical potentials favours it least", "the search could add or remove outer atoms, so the element that meets the contact needn't be the one that usually ends this face"], "caution": "Some of these results are doubtful; see the notes after them.", "electron_barrier_eV": -0.87, "hole_barrier_eV": 3.37, "hse06_band_gap_eV": 2.5, "interface_energy_J_per_m2": -4.0, "interface_energy_with_no_reservoir_J_per_m2": -1.76, "values_are": "means over the cells", "cells_without_a_result": 0, "barrier_standard_error_eV": 0.27, "barrier_standard_error_is": "from the 0.27 eV by which such a contact's cells usually scatter", "chemical_potentials_against_the_elements_eV": {"Zn": -1.64, "O": -1.64, "Sc": -0.93, "Pd": -0.93}, "cells": [{"contact_face": "(111)", "contact_strains_percent": [6.2, 6.2], "area_angstrom2": 63.6, "formula": "O63Pd21Sc26Zn55", "electron_barrier_eV": -0.87, "hole_barrier_eV": 3.37, "interface_energy_J_per_m2": -4.0, "rough_electron_barrier_at_the_opposite_face_eV": -0.19, "depth_of_the_deepest_atom_whose_bonding_differs_from_the_bulks_angstrom": 5.2, "k_mesh": [4, 4, 1], "largest_force_eV_per_angstrom": 0.046, "relaxation_settled": true, "thickest_mixed_layer_angstrom": 5.1, "contact_atoms": 47, "contact_atoms_over_3.6_angstrom_from_the_semiconductors": 16, "structure_from_the_learned_potential": {"lattice_angstrom": [[-1.619, 8.415, 0.0], [-6.478, -5.61, 0.0], [1.589, -0.546, 35.949]], "species": ["Pd", "Pd", "Pd", "Zn", "Sc", "Pd", "Pd", "Pd", "Zn", "O", "Sc", "Zn", "Sc", "Sc", "O", "O", "O", "O", "O", "O", "O", "Zn", "Sc", "Sc", "Zn", "Zn", "O", "O", "O", "O", "O", "O", "O", "Zn", "Zn", "Zn", "Zn", "Zn", "Zn", "Zn", "O", "O", "O", "O", "O", "O", "O", "Zn", "Zn", "Zn", "Zn", "Zn", "Zn", "Zn", "O", "O", "O", "O", "O", "O", "O", "Zn", "Zn", "Zn", "Zn", "Zn", "Zn", "Zn", "O", "O", "O", "O", "O", "O", "O", "Zn", "Zn", "Zn", "Zn", "Zn", "Zn", "Zn", "O", "O", "O", "O", "O", "O", "O", "Zn", "Zn", "Zn", "Zn", "Zn", "Zn", "Zn", "O", "O", "O", "O", "O", "O", "O", "Zn", "Zn", "Zn", "Zn", "Zn", "Zn", "Zn", "Zn", "Zn", "Zn", "Zn", "Zn", "O", "O", "O", "O", "O", "Zn", "Zn", "O", "Sc", "Sc", "O", "O", "O", "Sc", "O", "O", "O", "Sc", "Sc", "O", "Sc", "Sc", "Pd", "Sc", "Pd", "Pd", "Pd", "Pd", "Pd", "Sc", "Sc", "Sc", "Pd", "Pd", "Pd", "Sc", "Sc", "Sc", "Pd", "Pd", "Pd", "Sc", "Sc", "Sc", "Pd", "Pd", "Pd", "Sc", "Sc", "Sc"], "cartesian_positions_angstrom": [[-6.13, 0.94, -15.045], [-4.963, 5.431, -15.056], [-1.709, 2.24, -14.88], [-3.816, -0.257, -14.97], [-2.326, 4.913, -14.146], [-6.855, 3.628, -14.34], [-2.003, -1.226, -13.527], [-4.363, 2.92, -13.637], [-0.698, 0.82, -12.974], [-0.761, 5.293, -13.054], [-6.63, 1.508, -12.031], [-3.227, 0.901, -12.777], [-6.829, -1.885, -11.819], [-5.141, 4.946, -11.788], [-5.043, -2.429, -11.14], [-6.472, -0.095, -10.691], [-1.546, 7.686, -10.698], [-1.955, 3.578, -10.648], [-5.372, 3.064, -10.878], [-3.669, 5.857, -10.882], [-3.415, 0.52, -10.719], [-1.867, -0.614, -10.407], [-3.522, 2.454, -10.133], [-1.882, 5.575, -9.913], [-4.754, -0.812, -10.037], [-6.867, 3.331, -9.534], [-1.656, -1.0, -8.337], [-4.836, -0.925, -8.123], [-3.23, 1.951, -8.201], [-1.658, 4.788, -8.077], [-6.388, -3.894, -8.297], [-6.528, 1.936, -8.082], [-4.91, 4.56, -8.219], [-4.847, -2.848, -7.56], [-3.193, 0.032, -7.545], [-1.477, 2.817, -7.647], [-3.446, 5.574, -7.47], [-0.16, -0.079, -7.402], [-4.888, 2.805, -7.382], [-6.437, 0.064, -7.475], [-4.861, -2.796, -5.581], [-6.474, 0.001, -5.527], [-3.227, 0.017, -5.591], [-4.843, 2.788, -5.461], [-0.032, -0.002, -5.49], [-1.589, 2.808, -5.654], [-3.264, 5.612, -5.537], [-6.476, -3.716, -4.899], [-1.627, 4.661, -4.919], [-4.845, -0.932, -4.906], [-6.492, 1.862, -4.878], [-1.654, -0.947, -4.871], [-3.182, 1.88, -4.9], [-4.888, 4.678, -4.88], [-6.478, -3.74, -2.929], [-1.619, 4.675, -2.929], [-4.858, -0.935, -2.929], [-6.478, 1.87, -2.929], [-1.619, -0.935, -2.929], [-3.239, 1.87, -2.929], [-4.858, 4.675, -2.929], [-4.858, -2.805, -2.296], [-6.478, 0.0, -2.296], [-3.239, 0.0, -2.296], [-4.858, 2.805, -2.296], [0.0, 0.0, -2.296], [-1.619, 2.805, -2.296], [-3.239, 5.61, -2.296], [-4.858, -2.805, -0.316], [-6.478, 0.0, -0.316], [-3.239, 0.0, -0.316], [-4.858, 2.805, -0.316], [0.0, 0.0, -0.316], [-1.619, 2.805, -0.316], [-3.239, 5.61, -0.316], [-6.478, -3.74, 0.316], [-1.619, 4.675, 0.316], [-4.858, -0.935, 0.316], [-6.478, 1.87, 0.316], [-1.619, -0.935, 0.316], [-3.239, 1.87, 0.316], [-4.858, 4.675, 0.316], [-6.478, -3.74, 2.296], [-1.619, 4.675, 2.296], [-4.858, -0.935, 2.296], [-6.478, 1.87, 2.296], [-1.619, -0.935, 2.296], [-3.239, 1.87, 2.296], [-4.858, 4.675, 2.296], [-4.858, -2.805, 2.929], [-6.478, 0.0, 2.929], [-3.239, 0.0, 2.929], [-4.858, 2.805, 2.929], [0.0, 0.0, 2.929], [-1.619, 2.805, 2.929], [-3.239, 5.61, 2.929], [-4.884, -2.806, 4.93], [-6.461, -0.079, 4.978], [-3.215, -0.01, 4.924], [-4.862, 2.808, 4.895], [-0.002, 0.041, 4.908], [-1.604, 2.836, 4.934], [-3.282, 5.616, 4.98], [-6.47, -3.727, 5.667], [-1.675, 4.694, 5.535], [-4.784, -0.979, 5.554], [-6.481, 1.853, 5.38], [-1.592, -0.928, 5.634], [-3.247, 1.89, 5.426], [-4.918, 4.652, 5.557], [-2.659, 0.098, 7.726], [-6.337, -0.208, 7.78], [-4.004, 5.684, 8.326], [-0.27, -0.619, 7.755], [-1.358, 2.646, 7.712], [-3.174, 1.974, 7.439], [-6.516, 1.648, 7.353], [-5.282, 4.412, 7.504], [-4.499, -0.799, 7.686], [-1.627, 4.61, 7.799], [-4.936, 2.562, 8.088], [-5.549, -3.71, 8.15], [-6.12, -5.337, 9.36], [-4.294, -0.974, 9.75], [-1.901, 4.814, 9.891], [-5.026, -2.857, 9.892], [-2.789, 0.4, 9.883], [-5.018, 2.402, 10.162], [-0.956, -0.019, 10.711], [-6.28, -0.431, 10.111], [-1.433, 2.836, 10.338], [-1.901, 6.508, 11.119], [-3.213, 2.108, 11.061], [-5.357, 4.36, 10.857], [-3.368, 4.237, 11.314], [-6.33, 1.262, 11.308], [-6.3, -2.434, 11.499], [-3.704, -1.269, 12.401], [-2.998, 5.716, 12.722], [-5.638, -4.617, 12.826], [-4.531, 1.084, 13.269], [-6.781, -0.855, 13.775], [-1.69, 0.253, 13.448], [-4.741, 3.737, 13.798], [-2.26, 2.691, 14.36], [-4.379, -2.384, 14.543], [-7.129, 1.703, 14.616], [-6.446, -4.007, 15.444], [-2.902, 5.301, 15.51], [-4.806, 0.293, 15.786], [-4.939, 3.33, 16.348], [-6.882, -1.269, 16.519], [-2.008, -0.392, 16.075], [-2.418, 2.312, 17.081], [-4.043, -2.273, 17.351], [-7.223, 1.49, 17.371], [-6.131, -4.094, 18.089], [-3.026, 5.461, 18.326], [-4.561, 0.425, 18.329], [-5.122, 3.538, 18.902], [-6.663, -1.261, 19.212], [-1.622, -0.121, 18.676], [-2.532, 2.368, 19.812], [-4.328, -2.607, 20.316], [-7.158, 1.75, 20.201]]}, "structure_relaxed_in_r2scan": {"lattice_angstrom": [[-1.619, 8.415, 0.0], [-6.478, -5.61, 0.0], [1.552, -0.53, 35.873]], "species": ["Pd", "Pd", "Pd", "Zn", "Sc", "Pd", "Pd", "Pd", "Zn", "O", "Sc", "Zn", "Sc", "Sc", "O", "O", "O", "O", "O", "O", "O", "Zn", "Sc", "Sc", "Zn", "Zn", "O", "O", "O", "O", "O", "O", "O", "Zn", "Zn", "Zn", "Zn", "Zn", "Zn", "Zn", "O", "O", "O", "O", "O", "O", "O", "Zn", "Zn", "Zn", "Zn", "Zn", "Zn", "Zn", "O", "O", "O", "O", "O", "O", "O", "Zn", "Zn", "Zn", "Zn", "Zn", "Zn", "Zn", "O", "O", "O", "O", "O", "O", "O", "Zn", "Zn", "Zn", "Zn", "Zn", "Zn", "Zn", "O", "O", "O", "O", "O", "O", "O", "Zn", "Zn", "Zn", "Zn", "Zn", "Zn", "Zn", "O", "O", "O", "O", "O", "O", "O", "Zn", "Zn", "Zn", "Zn", "Zn", "Zn", "Zn", "Zn", "Zn", "Zn", "Zn", "Zn", "O", "O", "O", "O", "O", "Zn", "Zn", "O", "Sc", "Sc", "O", "O", "O", "Sc", "O", "O", "O", "Sc", "Sc", "O", "Sc", "Sc", "Pd", "Sc", "Pd", "Pd", "Pd", "Pd", "Pd", "Sc", "Sc", "Sc", "Pd", "Pd", "Pd", "Sc", "Sc", "Sc", "Pd", "Pd", "Pd", "Sc", "Sc", "Sc", "Pd", "Pd", "Pd", "Sc", "Sc", "Sc"], "cartesian_positions_angstrom": [[-6.106, 0.849, -15.043], [-5.02, 5.358, -14.971], [-1.735, 2.248, -14.9], [-3.801, -0.343, -15.03], [-2.327, 4.912, -14.213], [-6.838, 3.514, -14.315], [-2.004, -1.244, -13.555], [-4.321, 2.909, -13.586], [-0.752, 0.865, -13.063], [-0.88, 5.346, -13.002], [-6.668, 1.514, -12.054], [-3.276, 0.82, -12.831], [-6.817, -1.866, -11.852], [-5.143, 4.938, -11.789], [-5.045, -2.44, -11.136], [-6.435, -0.091, -10.717], [-1.55, 7.651, -10.672], [-1.911, 3.536, -10.649], [-5.365, 3.052, -10.874], [-3.671, 5.819, -10.845], [-3.378, 0.483, -10.73], [-1.858, -0.654, -10.38], [-3.506, 2.421, -10.186], [-1.858, 5.524, -9.959], [-4.745, -0.821, -10.048], [-6.878, 3.308, -9.553], [-1.669, -0.964, -8.303], [-4.845, -0.908, -8.127], [-3.235, 1.973, -8.233], [-1.654, 4.806, -8.092], [-6.385, -3.89, -8.307], [-6.518, 1.963, -8.062], [-4.905, 4.596, -8.176], [-4.853, -2.833, -7.571], [-3.21, 0.062, -7.552], [-1.478, 2.828, -7.675], [-3.43, 5.608, -7.471], [-0.155, -0.064, -7.398], [-4.873, 2.832, -7.39], [-6.44, 0.086, -7.485], [-4.866, -2.788, -5.576], [-6.475, 0.008, -5.529], [-3.23, 0.028, -5.589], [-4.84, 2.797, -5.458], [-0.031, 0.007, -5.479], [-1.59, 2.815, -5.668], [-3.26, 5.62, -5.528], [-6.478, -3.706, -4.904], [-1.625, 4.666, -4.927], [-4.846, -0.923, -4.912], [-6.487, 1.872, -4.885], [-1.656, -0.936, -4.876], [-3.179, 1.89, -4.905], [-4.888, 4.688, -4.888], [-6.478, -3.74, -2.929], [-1.619, 4.675, -2.929], [-4.858, -0.935, -2.929], [-6.478, 1.87, -2.929], [-1.619, -0.935, -2.929], [-3.239, 1.87, -2.929], [-4.858, 4.675, -2.929], [-4.858, -2.805, -2.296], [-6.478, 0.0, -2.296], [-3.239, 0.0, -2.296], [-4.858, 2.805, -2.296], [0.0, 0.0, -2.296], [-1.619, 2.805, -2.296], [-3.239, 5.61, -2.296], [-4.858, -2.805, -0.316], [-6.478, 0.0, -0.316], [-3.239, 0.0, -0.316], [-4.858, 2.805, -0.316], [0.0, 0.0, -0.316], [-1.619, 2.805, -0.316], [-3.239, 5.61, -0.316], [-6.478, -3.74, 0.316], [-1.619, 4.675, 0.316], [-4.858, -0.935, 0.316], [-6.478, 1.87, 0.316], [-1.619, -0.935, 0.316], [-3.239, 1.87, 0.316], [-4.858, 4.675, 0.316], [-6.478, -3.74, 2.296], [-1.619, 4.675, 2.296], [-4.858, -0.935, 2.296], [-6.478, 1.87, 2.296], [-1.619, -0.935, 2.296], [-3.239, 1.87, 2.296], [-4.858, 4.675, 2.296], [-4.858, -2.805, 2.929], [-6.478, 0.0, 2.929], [-3.239, 0.0, 2.929], [-4.858, 2.805, 2.929], [0.0, 0.0, 2.929], [-1.619, 2.805, 2.929], [-3.239, 5.61, 2.929], [-4.891, -2.792, 4.93], [-6.464, -0.075, 4.969], [-3.221, 0.01, 4.922], [-4.858, 2.812, 4.89], [0.007, 0.08, 4.912], [-1.596, 2.854, 4.93], [-3.278, 5.639, 4.987], [-6.486, -3.68, 5.713], [-1.672, 4.699, 5.602], [-4.788, -0.964, 5.573], [-6.482, 1.855, 5.378], [-1.589, -0.888, 5.602], [-3.228, 1.913, 5.45], [-4.92, 4.661, 5.541], [-2.655, 0.115, 7.744], [-6.291, -0.166, 7.842], [-4.068, 5.754, 8.281], [-0.298, -0.654, 7.755], [-1.35, 2.655, 7.886], [-3.164, 1.996, 7.448], [-6.517, 1.669, 7.345], [-5.274, 4.434, 7.498], [-4.467, -0.803, 7.685], [-1.597, 4.656, 7.719], [-4.929, 2.582, 8.082], [-5.544, -3.746, 8.152], [-6.15, -5.372, 9.351], [-4.304, -0.934, 9.817], [-1.935, 4.9, 9.821], [-5.032, -2.834, 9.866], [-2.801, 0.439, 9.86], [-5.036, 2.452, 10.109], [-0.995, -0.041, 10.727], [-6.29, -0.335, 9.995], [-1.45, 2.9, 10.1], [-1.922, 6.51, 11.123], [-3.215, 2.187, 10.975], [-5.402, 4.386, 10.884], [-3.382, 4.29, 11.2], [-6.366, 1.312, 11.258], [-6.371, -2.45, 11.439], [-3.845, -1.351, 12.471], [-2.992, 5.677, 12.709], [-5.681, -4.601, 12.787], [-4.492, 1.109, 13.151], [-6.791, -0.895, 13.702], [-1.71, 0.098, 13.441], [-4.716, 3.755, 13.791], [-2.244, 2.603, 14.298], [-4.458, -2.509, 14.608], [-7.07, 1.659, 14.57], [-6.492, -4.146, 15.423], [-2.815, 5.222, 15.515], [-4.763, 0.168, 15.678], [-4.842, 3.237, 16.327], [-6.897, -1.294, 16.459], [-2.006, -0.496, 16.037], [-2.354, 2.258, 17.045], [-3.975, -2.29, 17.34], [-7.231, 1.497, 17.261], [-6.087, -4.093, 18.021], [-2.993, 5.414, 18.317], [-4.559, 0.371, 18.246], [-5.16, 3.498, 18.843], [-6.651, -1.321, 19.11], [-1.541, -0.134, 18.607], [-2.609, 2.276, 19.773], [-4.354, -2.679, 20.276], [-7.158, 1.742, 20.079]]}}], "notes_on_the_results": {"notes": ["in cell 1 one or more of the contact's atoms have at least four O neighbours, as in their oxide, which the mixed layer's thickness can miss; the barrier is that of this reacted interface", "in cell 1 the two interfaces together hold much more O than the semiconductor's formula gives, as the search could add and remove atoms; a real contact with less O to draw on could have another barrier", "at electron barriers under 0.37 eV the Fermi level is inside r²SCAN's own conduction band, whose electrons may hold the barrier up", "in its cell the two crystals have mixed, so the interface isn't abrupt: the barrier there is that of the mixed layer found, and not of the contact's own crystal and face, and the interface energy includes the heat of that reaction, as far as this thin cell and short search let it go", "the search could add or remove atoms at the chemical potentials given, as if from a reservoir, and the interface energy includes what that gained; had the two crystals been their only source, with pure elements left over, the same cells would give −1.76 J/m², or less if those elements reacted in turn"]}, "run_times": ["structure search with the learned potential PET-MAD (165 atoms): 904 s on 16 vCPUs (AMD EPYC).", "r²SCAN relaxation in our DFT code (165 atoms): 241 s on 16 vCPUs (AMD EPYC).", "r²SCAN single point in our DFT code (165 atoms): 635 s on 16 vCPUs (AMD EPYC)."]}